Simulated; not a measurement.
{"material": "amorphous Nb₀.₉Mg₀.₁O₂.₀₁N₀.₂₂ on GaN", "family": "amorphous insulators on GaN and silicon carbide", "design": {"channel": "GaN", "host": "Nb", "guest": "Mg", "share": 0.1, "nitrogen": 0.1}, "what": "one periodic stack of amorphous Nb₀.₉Mg₀.₁O₂.₀₁N₀.₂₂ and GaN(0001), with two interfaces", "formula": "Ga120Mg3Nb30H18N128O75", "method": "Quenched from the melt with the learned potential PET-MAD, and partly relaxed in r²SCAN with the channel's inner planes held. The barriers use this stack's line-up, HSE06 edges for the channel, and dielectric-dependent PBE0 edges for the vibrating glass. The channel is two mirrored halves, whose backs are capped with hydrogen and face each other across a gap.", "check_against_measurements": {"summary": "Barriers for holes were compared with 18 photoemission values from three groups, mostly of simple oxides on GaN. A change of insulator within one group's values was 0.63 eV off, against 1.03 eV for predicting no change, but among the metal oxides alone it was hardly better than predicting no change. Barriers for electrons failed the same check (1.6 eV off, no better than no change), and oxynitrides, the interface's own dipole and the other properties are unchecked.", "properties": {"barrier for holes": {"bar": "missed, with an error in a change of 0.63 eV, where 0.5 was allowed and predicting no change gives 1.03", "least_change_taken_as_resolved": "0.65 eV"}}, "failed": {"barrier for electrons": "an error in a change of 1.63 eV, against a bar of 0.50 and 1.60 for predicting no change"}}, "known_limit": "Against 12 measured cases on GaN and SiC, ten of this method's conduction edges were within about 0.8 eV, as often high as low. MgO's was about 3 eV too low, and that of an oxide of Al and Ti 1.5 eV too high. So a change in the barrier for electrons between insulators was no better than predicting none.", "caveats": ["By our own rule, a cell is partly crystallised if its cations' strongest Bragg peak is over half a perfect crystal's. Glassy ones have 0.15 to 0.4 of it, and some lie between.", "The hybrid's gaps of these glasses can miss those of real films by about 2 eV either way. Silica's is 9.9 eV against a measured 8.9 (Afanas'ev and Stesmans, 2000), and MgO's barriers on GaN are 2.3 eV for holes and 0.1 for electrons, against a measured 1.2 and 2.8 (Supardan and colleagues, 2019)."], "quench_ps": 13.8, "partly_crystallised": false, "strongest_bragg_peak_of_the_cations": 0.279, "barriers_ev": {"electrons": 0.636, "holes": 0.593}, "r2scan_gap_at_one_k_point_ev": 2.294, "largest_force_left_ev_angstrom": 0.099, "structure_from_learned_potential": {"lattice_angstrom": [[9.567, 5.524, 0.0], [-9.567, 5.524, 0.0], [0.0, 0.0, 49.308]], "sites_fractional": [["Ga", 0.0031, 0.506, 0.5702], ["Ga", 0.1709, 0.8362, 0.5669], ["Ga", 0.0067, 0.0055, 0.5679], ["Ga", 0.1707, 0.3383, 0.5682], ["Ga", 0.3351, 0.6715, 0.5691], ["Ga", 0.3403, 0.1764, 0.5702], ["Ga", 0.5075, 0.5055, 0.5681], ["Ga", 0.6645, 0.8341, 0.5679], ["Ga", 0.5011, 0.0041, 0.5672], ["Ga", 0.6695, 0.3373, 0.5688], ["Ga", 0.8389, 0.6749, 0.5686], ["Ga", 0.8336, 0.168, 0.5698], ["N", 0.1682, 0.6687, 0.5553], ["N", 0.3347, 0.007, 0.5563], ["N", 0.1728, 0.1731, 0.5559], ["N", 0.339, 0.5059, 0.5566], ["N", 0.4995, 0.8371, 0.5555], ["N", 0.5049, 0.3381, 0.5553], ["N", 0.6717, 0.6713, 0.5548], ["N", 0.8361, 0.0026, 0.557], ["N", 0.6705, 0.1709, 0.5555], ["N", 0.8365, 0.5053, 0.557], ["N", 0.0053, 0.8383, 0.5549], ["N", 0.0005, 0.3364, 0.5573], ["Ga", 0.1666, 0.6664, 0.5161], ["Ga", 0.3334, 0.0015, 0.5163], ["Ga", 0.1682, 0.1676, 0.5163], ["Ga", 0.3346, 0.5011, 0.5165], ["Ga", 0.4995, 0.8334, 0.516], ["Ga", 0.5006, 0.3337, 0.5162], ["Ga", 0.6674, 0.6669, 0.5159], ["Ga", 0.8337, 0.0004, 0.5166], ["Ga", 0.6676, 0.1676, 0.5162], ["Ga", 0.8339, 0.5008, 0.5168], ["Ga", 0.0003, 0.8335, 0.5158], ["Ga", 0.9997, 0.3338, 0.5169], ["N", 0.0, 0.5, 0.5034], ["N", 0.1667, 0.8333, 0.5034], ["N", 0.0, 0.0, 0.5034], ["N", 0.1667, 0.3333, 0.5034], ["N", 0.3333, 0.6667, 0.5034], ["N", 0.3333, 0.1667, 0.5034], ["N", 0.5, 0.5, 0.5034], ["N", 0.6667, 0.8333, 0.5034], ["N", 0.5, 0.0, 0.5034], ["N", 0.6667, 0.3333, 0.5034], ["N", 0.8333, 0.6667, 0.5034], ["N", 0.8333, 0.1667, 0.5034], ["Ga", 0.0, 0.5, 0.4637], ["Ga", 0.1667, 0.8333, 0.4637], ["Ga", 0.0, 0.0, 0.4637], ["Ga", 0.1667, 0.3333, 0.4637], ["Ga", 0.3333, 0.6667, 0.4637], ["Ga", 0.3333, 0.1667, 0.4637], ["Ga", 0.5, 0.5, 0.4637], ["Ga", 0.6667, 0.8333, 0.4637], ["Ga", 0.5, 0.0, 0.4637], ["Ga", 0.6667, 0.3333, 0.4637], ["Ga", 0.8333, 0.6667, 0.4637], ["Ga", 0.8333, 0.1667, 0.4637], ["N", 0.1667, 0.6667, 0.4507], ["N", 0.3333, 1.0, 0.4507], ["N", 0.1667, 0.1667, 0.4507], ["N", 0.3333, 0.5, 0.4507], ["N", 0.5, 0.8333, 0.4507], ["N", 0.5, 0.3333, 0.4507], ["N", 0.6667, 0.6667, 0.4507], ["N", 0.8333, 1.0, 0.4507], ["N", 0.6667, 0.1667, 0.4507], ["N", 0.8333, 0.5, 0.4507], ["N", 0.0, 0.8333, 0.4507], ["N", 1.0, 0.3333, 0.4507], ["Ga", 0.1667, 0.6667, 0.411], ["Ga", 0.3333, 1.0, 0.411], ["Ga", 0.1667, 0.1667, 0.411], ["Ga", 0.3333, 0.5, 0.411], ["Ga", 0.5, 0.8333, 0.411], ["Ga", 0.5, 0.3333, 0.411], ["Ga", 0.6667, 0.6667, 0.411], ["Ga", 0.8333, 1.0, 0.411], ["Ga", 0.6667, 0.1667, 0.411], ["Ga", 0.8333, 0.5, 0.411], ["Ga", 0.0, 0.8333, 0.411], ["Ga", 1.0, 0.3333, 0.411], ["N", 0.0, 0.5, 0.398], ["N", 0.1667, 0.8333, 0.398], ["N", 0.0, 0.0, 0.398], ["N", 0.1667, 0.3333, 0.398], ["N", 0.3333, 0.6667, 0.398], ["N", 0.3333, 0.1667, 0.398], ["N", 0.5, 0.5, 0.398], ["N", 0.6667, 0.8333, 0.398], ["N", 0.5, 0.0, 0.398], ["N", 0.6667, 0.3333, 0.398], ["N", 0.8333, 0.6667, 0.398], ["N", 0.8333, 0.1667, 0.398], ["Ga", 0.0, 0.5, 0.3583], ["Ga", 0.1667, 0.8333, 0.3583], ["Ga", 0.0, 0.0, 0.3583], ["Ga", 0.1667, 0.3333, 0.3583], ["Ga", 0.3333, 0.6667, 0.3583], ["Ga", 0.3333, 0.1667, 0.3583], ["Ga", 0.5, 0.5, 0.3583], ["Ga", 0.6667, 0.8333, 0.3583], ["Ga", 0.5, 0.0, 0.3583], ["Ga", 0.6667, 0.3333, 0.3583], ["Ga", 0.8333, 0.6667, 0.3583], ["Ga", 0.8333, 0.1667, 0.3583], ["N", 0.1667, 0.6667, 0.3454], ["N", 0.3333, 1.0, 0.3454], ["N", 0.1667, 0.1667, 0.3454], ["N", 0.3333, 0.5, 0.3454], ["N", 0.5, 0.8333, 0.3454], ["N", 0.5, 0.3333, 0.3454], ["N", 0.6667, 0.6667, 0.3454], ["N", 0.8333, 1.0, 0.3454], ["N", 0.6667, 0.1667, 0.3454], ["N", 0.8333, 0.5, 0.3454], ["N", 0.0, 0.8333, 0.3454], ["N", 1.0, 0.3333, 0.3454], ["H", 0.3333, 1.0, 0.3247], ["H", 0.1667, 0.1667, 0.3247], ["H", 0.3333, 0.5, 0.3247], ["H", 0.5, 0.8333, 0.3247], ["H", 0.6667, 0.6667, 0.3247], ["H", 0.6667, 0.1667, 0.3247], ["H", 0.8333, 0.5, 0.3247], ["H", 0.0, 0.8333, 0.3247], ["H", 1.0, 0.3333, 0.3247], ["Ga", 0.0, 0.497, 0.9987], ["Ga", 0.1638, 0.8321, 0.0007], ["Ga", 0.0049, 0.004, 0.002], ["Ga", 0.1694, 0.334, 0.0006], ["Ga", 0.3396, 0.6726, 0.9991], ["Ga", 0.3328, 0.1647, 0.0006], ["Ga", 0.5064, 0.4988, 0.9984], ["Ga", 0.6746, 0.8422, 0.9997], ["Ga", 0.5009, 0.0045, 0.9989], ["Ga", 0.669, 0.3322, 0.001], ["Ga", 0.8339, 0.6689, 0.0023], ["Ga", 0.8366, 0.1677, 0.9975], ["N", 0.1675, 0.6651, 0.012], ["N", 0.3326, 0.9976, 0.0131], ["N", 0.171, 0.1707, 0.0141], ["N", 0.3393, 0.5031, 0.0112], ["N", 0.5055, 0.8399, 0.0122], ["N", 0.501, 0.3313, 0.013], ["N", 0.6655, 0.6698, 0.0126], ["N", 0.8398, 0.0064, 0.0136], ["N", 0.67, 0.1645, 0.0129], ["N", 0.8362, 0.5016, 0.0127], ["N", 0.0014, 0.835, 0.0145], ["N", 0.0015, 0.3332, 0.0125], ["Ga", 0.1667, 0.6661, 0.0521], ["Ga", 0.3336, 0.9996, 0.0526], ["Ga", 0.1674, 0.1673, 0.0532], ["Ga", 0.3347, 0.5008, 0.0519], ["Ga", 0.501, 0.8348, 0.0521], ["Ga", 0.5, 0.3331, 0.0526], ["Ga", 0.6658, 0.6672, 0.0524], ["Ga", 0.8341, 0.0015, 0.0527], ["Ga", 0.6673, 0.1655, 0.0523], ["Ga", 0.8342, 0.5, 0.0526], ["Ga", 0.0007, 0.8339, 0.0534], ["Ga", 0.9994, 0.3327, 0.0522], ["N", 0.0, 0.5, 0.0657], ["N", 0.1667, 0.8333, 0.0657], ["N", 0.0, 0.0, 0.0657], ["N", 0.1667, 0.3333, 0.0657], ["N", 0.3333, 0.6667, 0.0657], ["N", 0.3333, 0.1667, 0.0657], ["N", 0.5, 0.5, 0.0657], ["N", 0.6667, 0.8333, 0.0657], ["N", 0.5, 0.0, 0.0657], ["N", 0.6667, 0.3333, 0.0657], ["N", 0.8333, 0.6667, 0.0657], ["N", 0.8333, 0.1667, 0.0657], ["Ga", 0.0, 0.5, 0.1053], ["Ga", 0.1667, 0.8333, 0.1053], ["Ga", 0.0, 0.0, 0.1053], ["Ga", 0.1667, 0.3333, 0.1053], ["Ga", 0.3333, 0.6667, 0.1053], ["Ga", 0.3333, 0.1667, 0.1053], ["Ga", 0.5, 0.5, 0.1053], ["Ga", 0.6667, 0.8333, 0.1053], ["Ga", 0.5, 0.0, 0.1053], ["Ga", 0.6667, 0.3333, 0.1053], ["Ga", 0.8333, 0.6667, 0.1053], ["Ga", 0.8333, 0.1667, 0.1053], ["N", 0.1667, 0.6667, 0.1183], ["N", 0.3333, 1.0, 0.1183], ["N", 0.1667, 0.1667, 0.1183], ["N", 0.3333, 0.5, 0.1183], ["N", 0.5, 0.8333, 0.1183], ["N", 0.5, 0.3333, 0.1183], ["N", 0.6667, 0.6667, 0.1183], ["N", 0.8333, 1.0, 0.1183], ["N", 0.6667, 0.1667, 0.1183], ["N", 0.8333, 0.5, 0.1183], ["N", 0.0, 0.8333, 0.1183], ["N", 1.0, 0.3333, 0.1183], ["Ga", 0.1667, 0.6667, 0.158], ["Ga", 0.3333, 1.0, 0.158], ["Ga", 0.1667, 0.1667, 0.158], ["Ga", 0.3333, 0.5, 0.158], ["Ga", 0.5, 0.8333, 0.158], ["Ga", 0.5, 0.3333, 0.158], ["Ga", 0.6667, 0.6667, 0.158], ["Ga", 0.8333, 1.0, 0.158], ["Ga", 0.6667, 0.1667, 0.158], ["Ga", 0.8333, 0.5, 0.158], ["Ga", 0.0, 0.8333, 0.158], ["Ga", 1.0, 0.3333, 0.158], ["N", 0.0, 0.5, 0.171], ["N", 0.1667, 0.8333, 0.171], ["N", 0.0, 0.0, 0.171], ["N", 0.1667, 0.3333, 0.171], ["N", 0.3333, 0.6667, 0.171], ["N", 0.3333, 0.1667, 0.171], ["N", 0.5, 0.5, 0.171], ["N", 0.6667, 0.8333, 0.171], ["N", 0.5, 0.0, 0.171], ["N", 0.6667, 0.3333, 0.171], ["N", 0.8333, 0.6667, 0.171], ["N", 0.8333, 0.1667, 0.171], ["Ga", 0.0, 0.5, 0.2107], ["Ga", 0.1667, 0.8333, 0.2107], ["Ga", 0.0, 0.0, 0.2107], ["Ga", 0.1667, 0.3333, 0.2107], ["Ga", 0.3333, 0.6667, 0.2107], ["Ga", 0.3333, 0.1667, 0.2107], ["Ga", 0.5, 0.5, 0.2107], ["Ga", 0.6667, 0.8333, 0.2107], ["Ga", 0.5, 0.0, 0.2107], ["Ga", 0.6667, 0.3333, 0.2107], ["Ga", 0.8333, 0.6667, 0.2107], ["Ga", 0.8333, 0.1667, 0.2107], ["N", 0.1667, 0.6667, 0.2237], ["N", 0.3333, 1.0, 0.2237], ["N", 0.1667, 0.1667, 0.2237], ["N", 0.3333, 0.5, 0.2237], ["N", 0.5, 0.8333, 0.2237], ["N", 0.5, 0.3333, 0.2237], ["N", 0.6667, 0.6667, 0.2237], ["N", 0.8333, 1.0, 0.2237], ["N", 0.6667, 0.1667, 0.2237], ["N", 0.8333, 0.5, 0.2237], ["N", 0.0, 0.8333, 0.2237], ["N", 1.0, 0.3333, 0.2237], ["H", 0.3333, 1.0, 0.2444], ["H", 0.1667, 0.1667, 0.2444], ["H", 0.3333, 0.5, 0.2444], ["H", 0.5, 0.8333, 0.2444], ["H", 0.6667, 0.6667, 0.2444], ["H", 0.6667, 0.1667, 0.2444], ["H", 0.8333, 0.5, 0.2444], ["H", 0.0, 0.8333, 0.2444], ["H", 1.0, 0.3333, 0.2444], ["O", 0.3655, 0.3604, 0.652], ["O", 0.5056, 0.3908, 0.7885], ["O", 0.4069, 0.7986, 0.7826], ["Nb", 0.5753, 0.8104, 0.7615], ["N", 0.2367, 0.3998, 0.7967], ["O", 0.3663, 0.7147, 0.963], ["O", 0.688, 0.7937, 0.7325], ["O", 0.6897, 0.3124, 0.965], ["Nb", 0.7833, 0.0119, 0.9328], ["O", 0.8182, 0.2474, 0.6587], ["Nb", 0.3139, 0.9825, 0.9378], ["O", 0.4617, 0.652, 0.8271], ["Nb", 0.6206, 0.2113, 0.9335], ["O", 0.8567, 0.8854, 0.9207], ["Nb", 0.8362, 0.5987, 0.6717], ["O", 0.0087, 0.4807, 0.961], ["Nb", 0.1873, 0.1844, 0.9368], ["O", 0.9669, 0.3401, 0.8999], ["O", 0.1578, 0.0041, 0.9222], ["Nb", 0.1676, 0.6454, 0.6313], ["O", 0.3842, 0.2278, 0.6067], ["N", 0.7779, 0.4397, 0.693], ["O", 0.4431, 0.096, 0.9131], ["O", 0.6644, 0.3226, 0.6067], ["O", 0.8013, 0.1513, 0.6076], ["O", 0.8464, 0.7043, 0.9657], ["Nb", 0.7031, 0.7111, 0.6256], ["O", 0.6951, 0.8496, 0.79], ["O", 0.4825, 0.4817, 0.8791], ["O", 0.8057, 0.0197, 0.8832], ["O", 0.2501, 0.8447, 0.6972], ["O", 0.7402, 0.2078, 0.7214], ["Nb", 0.9023, 0.9599, 0.8612], ["Nb", 0.3407, 0.6232, 0.7985], ["Nb", 0.6501, 0.1526, 0.6254], ["O", 0.8365, 0.5329, 0.8672], ["O", 0.2114, 0.4271, 0.8506], ["O", 0.3669, 0.2859, 0.9221], ["Nb", 0.2946, 0.1456, 0.7375], ["O", 0.1774, 0.3419, 0.6054], ["O", 0.3873, 0.3346, 0.7311], ["O", 0.8035, 0.8641, 0.6498], ["O", 0.5732, 0.2473, 0.653], ["O", 0.0287, 0.0085, 0.9646], ["Nb", 0.1074, 0.8714, 0.6871], ["Nb", 0.8523, 0.6715, 0.8857], ["O", 0.8515, 0.1781, 0.9594], ["Nb", 0.7682, 0.0539, 0.8036], ["O", 0.1529, 0.0246, 0.7128], ["Nb", 0.0422, 0.8658, 0.625], ["O", 0.3343, 0.7963, 0.6537], ["N", 0.6681, 0.5521, 0.6516], ["Nb", 0.1912, 0.3467, 0.6422], ["Nb", 0.746, 0.8315, 0.696], ["O", 0.3025, 0.1367, 0.9636], ["N", 0.6533, 0.0317, 0.769], ["Nb", 0.7025, 0.2522, 0.6853], ["O", 0.6057, 0.0089, 0.6543], ["Nb", 0.4074, 0.724, 0.9254], ["Nb", 0.4615, 0.8879, 0.6806], ["O", 0.7044, 0.6149, 0.9118], ["O", 0.5601, 0.7828, 0.6819], ["O", 0.9267, 0.2327, 0.7955], ["Nb", 0.5758, 0.067, 0.7384], ["Nb", 0.5211, 0.6425, 0.8637], ["N", 0.8895, 0.7614, 0.6951], ["O", 0.2876, 0.8188, 0.9211], ["O", 0.1658, 0.829, 0.6058], ["O", 0.1395, 0.5629, 0.8095], ["O", 0.5825, 0.8829, 0.9229], ["O", 0.9944, 0.1486, 0.9252], ["O", 0.3015, 0.6706, 0.6058], ["O", 0.6338, 0.3581, 0.9149], ["O", 0.7231, 0.9053, 0.9642], ["Mg", 0.7756, 0.1738, 0.8714], ["O", 0.7223, 0.7489, 0.8647], ["O", 0.8316, 0.0148, 0.6942], ["O", 0.082, 0.1321, 0.8669], ["O", 0.1858, 0.5506, 0.9239], ["O", 0.2241, 0.1719, 0.7679], ["O", 0.1678, 0.3175, 0.9625], ["O", 0.5008, 0.8813, 0.7255], ["O", 0.1966, 0.3437, 0.9104], ["O", 0.143, 0.8258, 0.9628], ["O", 0.7228, 0.1494, 0.9135], ["O", 0.1426, 0.984, 0.6562], ["O", 0.9514, 0.2807, 0.8494], ["O", 0.8811, 0.9914, 0.8253], ["Nb", 0.0794, 0.3768, 0.8171], ["Nb", 0.5337, 0.4687, 0.9251], ["N", 0.0292, 0.7067, 0.6547], ["O", 0.5459, 0.4766, 0.9627], ["O", 0.0485, 0.1903, 0.6543], ["O", 0.9821, 0.8462, 0.8676], ["O", 0.6218, 0.7904, 0.6038], ["Nb", 0.3755, 0.3964, 0.7708], ["Mg", 0.1073, 0.6615, 0.9387], ["Mg", 0.8464, 0.0746, 0.6549], ["O", 0.4298, 0.1006, 0.7492], ["O", 0.9844, 0.7111, 0.9167], ["O", 0.0207, 0.534, 0.6075], ["O", 0.4821, 0.036, 0.9613], ["N", 0.4447, 0.602, 0.7672], ["N", 0.8579, 0.7252, 0.6067], ["Nb", 0.0978, 0.303, 0.8766], ["O", 0.5489, 0.5126, 0.6052], ["O", 0.4298, 0.7109, 0.8835], ["O", 0.5114, 0.0771, 0.6956], ["O", 0.0461, 0.0095, 0.6046], ["Nb", 0.0519, 0.3685, 0.9347], ["Nb", 0.5126, 0.3594, 0.6312], ["Nb", 0.9643, 0.8395, 0.9425], ["O", 0.506, 0.027, 0.6045], ["O", 0.6847, 0.0808, 0.8318], ["O", 0.1673, 0.5007, 0.6526], ["O", 0.4467, 0.5797, 0.9274]]}, "structure_after_r2scan": {"lattice_angstrom": [[9.567, 5.524, 0.0], [-9.567, 5.524, 0.0], [0.0, 0.0, 49.308]], "sites_fractional": [["Ga", 0.999, 0.5014, 0.5699], ["Ga", 0.1672, 0.8318, 0.5676], ["Ga", 0.0033, 0.001, 0.5686], ["Ga", 0.1661, 0.3334, 0.5684], ["Ga", 0.3314, 0.6671, 0.5698], ["Ga", 0.3362, 0.1718, 0.5698], ["Ga", 0.5034, 0.5006, 0.5685], ["Ga", 0.6604, 0.829, 0.5683], ["Ga", 0.4982, 0.0002, 0.5677], ["Ga", 0.6658, 0.3326, 0.5695], ["Ga", 0.8346, 0.6709, 0.5691], ["Ga", 0.83, 0.1645, 0.5698], ["N", 0.1653, 0.6654, 0.5554], ["N", 0.3315, 0.0024, 0.5565], ["N", 0.1688, 0.1685, 0.556], ["N", 0.335, 0.5015, 0.5569], ["N", 0.4959, 0.8329, 0.5557], ["N", 0.5019, 0.3342, 0.5554], ["N", 0.6677, 0.6668, 0.555], ["N", 0.8327, 0.9983, 0.5573], ["N", 0.6667, 0.1672, 0.5555], ["N", 0.8323, 0.5012, 0.5571], ["N", 0.0021, 0.8342, 0.5552], ["N", 0.9973, 0.3326, 0.557], ["Ga", 0.1665, 0.6662, 0.5163], ["Ga", 0.333, 0.0008, 0.5165], ["Ga", 0.1675, 0.1669, 0.5165], ["Ga", 0.3341, 0.5007, 0.5168], ["Ga", 0.4991, 0.833, 0.5163], ["Ga", 0.5006, 0.3335, 0.5163], ["Ga", 0.6671, 0.6664, 0.5161], ["Ga", 0.8333, 0.9999, 0.5169], ["Ga", 0.667, 0.1673, 0.5163], ["Ga", 0.833, 0.5002, 0.517], ["Ga", 0.0, 0.8331, 0.5161], ["Ga", 0.9993, 0.3333, 0.5169], ["N", 0.0, 0.5, 0.5034], ["N", 0.1667, 0.8333, 0.5034], ["N", 0.0, 0.0, 0.5034], ["N", 0.1667, 0.3333, 0.5034], ["N", 0.3333, 0.6667, 0.5034], ["N", 0.3333, 0.1667, 0.5034], ["N", 0.5, 0.5, 0.5034], ["N", 0.6667, 0.8333, 0.5034], ["N", 0.5, 0.0, 0.5034], ["N", 0.6667, 0.3333, 0.5034], ["N", 0.8333, 0.6667, 0.5034], ["N", 0.8333, 0.1667, 0.5034], ["Ga", 0.0, 0.5, 0.4637], ["Ga", 0.1667, 0.8333, 0.4637], ["Ga", 0.0, 0.0, 0.4637], ["Ga", 0.1667, 0.3333, 0.4637], ["Ga", 0.3333, 0.6667, 0.4637], ["Ga", 0.3333, 0.1667, 0.4637], ["Ga", 0.5, 0.5, 0.4637], ["Ga", 0.6667, 0.8333, 0.4637], ["Ga", 0.5, 0.0, 0.4637], ["Ga", 0.6667, 0.3333, 0.4637], ["Ga", 0.8333, 0.6667, 0.4637], ["Ga", 0.8333, 0.1667, 0.4637], ["N", 0.1667, 0.6667, 0.4507], ["N", 0.3333, 1.0, 0.4507], ["N", 0.1667, 0.1667, 0.4507], ["N", 0.3333, 0.5, 0.4507], ["N", 0.5, 0.8333, 0.4507], ["N", 0.5, 0.3333, 0.4507], ["N", 0.6667, 0.6667, 0.4507], ["N", 0.8333, 1.0, 0.4507], ["N", 0.6667, 0.1667, 0.4507], ["N", 0.8333, 0.5, 0.4507], ["N", 0.0, 0.8333, 0.4507], ["N", 1.0, 0.3333, 0.4507], ["Ga", 0.1667, 0.6667, 0.411], ["Ga", 0.3333, 1.0, 0.411], ["Ga", 0.1667, 0.1667, 0.411], ["Ga", 0.3333, 0.5, 0.411], ["Ga", 0.5, 0.8333, 0.411], ["Ga", 0.5, 0.3333, 0.411], ["Ga", 0.6667, 0.6667, 0.411], ["Ga", 0.8333, 1.0, 0.411], ["Ga", 0.6667, 0.1667, 0.411], ["Ga", 0.8333, 0.5, 0.411], ["Ga", 0.0, 0.8333, 0.411], ["Ga", 1.0, 0.3333, 0.411], ["N", 0.0, 0.5, 0.398], ["N", 0.1667, 0.8333, 0.398], ["N", 0.0, 0.0, 0.398], ["N", 0.1667, 0.3333, 0.398], ["N", 0.3333, 0.6667, 0.398], ["N", 0.3333, 0.1667, 0.398], ["N", 0.5, 0.5, 0.398], ["N", 0.6667, 0.8333, 0.398], ["N", 0.5, 0.0, 0.398], ["N", 0.6667, 0.3333, 0.398], ["N", 0.8333, 0.6667, 0.398], ["N", 0.8333, 0.1667, 0.398], ["Ga", 0.0, 0.5, 0.3583], ["Ga", 0.1667, 0.8333, 0.3583], ["Ga", 0.0, 0.0, 0.3583], ["Ga", 0.1667, 0.3333, 0.3583], ["Ga", 0.3333, 0.6667, 0.3583], ["Ga", 0.3333, 0.1667, 0.3583], ["Ga", 0.5, 0.5, 0.3583], ["Ga", 0.6667, 0.8333, 0.3583], ["Ga", 0.5, 0.0, 0.3583], ["Ga", 0.6667, 0.3333, 0.3583], ["Ga", 0.8333, 0.6667, 0.3583], ["Ga", 0.8333, 0.1667, 0.3583], ["N", 0.1667, 0.6667, 0.3454], ["N", 0.3333, 1.0, 0.3454], ["N", 0.1667, 0.1667, 0.3454], ["N", 0.3333, 0.5, 0.3454], ["N", 0.5, 0.8333, 0.3454], ["N", 0.5, 0.3333, 0.3454], ["N", 0.6667, 0.6667, 0.3454], ["N", 0.8333, 1.0, 0.3454], ["N", 0.6667, 0.1667, 0.3454], ["N", 0.8333, 0.5, 0.3454], ["N", 0.0, 0.8333, 0.3454], ["N", 1.0, 0.3333, 0.3454], ["H", 0.3333, 1.0, 0.3247], ["H", 0.1667, 0.1667, 0.3247], ["H", 0.3333, 0.5, 0.3247], ["H", 0.5, 0.8333, 0.3247], ["H", 0.6667, 0.6667, 0.3247], ["H", 0.6667, 0.1667, 0.3247], ["H", 0.8333, 0.5, 0.3247], ["H", 0.0, 0.8333, 0.3247], ["H", 1.0, 0.3333, 0.3247], ["Ga", 0.997, 0.4954, 0.9994], ["Ga", 0.1602, 0.8295, 0.0007], ["Ga", 0.0015, 0.0015, 0.0017], ["Ga", 0.1654, 0.3309, 0.0008], ["Ga", 0.3364, 0.6706, 0.9998], ["Ga", 0.3292, 0.162, 0.0004], ["Ga", 0.5027, 0.4958, 0.9985], ["Ga", 0.6707, 0.8393, 0.9997], ["Ga", 0.4973, 0.0023, 0.9992], ["Ga", 0.6663, 0.3306, 0.0008], ["Ga", 0.8309, 0.667, 0.0023], ["Ga", 0.8321, 0.1646, 0.9973], ["N", 0.1647, 0.6636, 0.0125], ["N", 0.3292, 0.9953, 0.0132], ["N", 0.1676, 0.1678, 0.014], ["N", 0.3357, 0.5002, 0.0113], ["N", 0.5032, 0.8383, 0.0125], ["N", 0.498, 0.3285, 0.013], ["N", 0.6623, 0.6672, 0.0126], ["N", 0.8365, 0.004, 0.0134], ["N", 0.667, 0.1628, 0.0128], ["N", 0.8331, 0.4998, 0.0129], ["N", 0.9985, 0.8336, 0.0145], ["N", 0.9978, 0.3302, 0.0125], ["Ga", 0.1663, 0.6661, 0.0523], ["Ga", 0.3332, 0.9994, 0.0526], ["Ga", 0.167, 0.1669, 0.0531], ["Ga", 0.3341, 0.5002, 0.0519], ["Ga", 0.501, 0.8349, 0.0522], ["Ga", 0.4996, 0.3326, 0.0525], ["Ga", 0.6654, 0.667, 0.0524], ["Ga", 0.8338, 0.0013, 0.0525], ["Ga", 0.6671, 0.1653, 0.0522], ["Ga", 0.8337, 0.4998, 0.0526], ["Ga", 0.0004, 0.8339, 0.0533], ["Ga", 0.9989, 0.3322, 0.0522], ["N", 0.0, 0.5, 0.0657], ["N", 0.1667, 0.8333, 0.0657], ["N", 0.0, 0.0, 0.0657], ["N", 0.1667, 0.3333, 0.0657], ["N", 0.3333, 0.6667, 0.0657], ["N", 0.3333, 0.1667, 0.0657], ["N", 0.5, 0.5, 0.0657], ["N", 0.6667, 0.8333, 0.0657], ["N", 0.5, 0.0, 0.0657], ["N", 0.6667, 0.3333, 0.0657], ["N", 0.8333, 0.6667, 0.0657], ["N", 0.8333, 0.1667, 0.0657], ["Ga", 0.0, 0.5, 0.1053], ["Ga", 0.1667, 0.8333, 0.1053], ["Ga", 0.0, 0.0, 0.1053], ["Ga", 0.1667, 0.3333, 0.1053], ["Ga", 0.3333, 0.6667, 0.1053], ["Ga", 0.3333, 0.1667, 0.1053], ["Ga", 0.5, 0.5, 0.1053], ["Ga", 0.6667, 0.8333, 0.1053], ["Ga", 0.5, 0.0, 0.1053], ["Ga", 0.6667, 0.3333, 0.1053], ["Ga", 0.8333, 0.6667, 0.1053], ["Ga", 0.8333, 0.1667, 0.1053], ["N", 0.1667, 0.6667, 0.1183], ["N", 0.3333, 1.0, 0.1183], ["N", 0.1667, 0.1667, 0.1183], ["N", 0.3333, 0.5, 0.1183], ["N", 0.5, 0.8333, 0.1183], ["N", 0.5, 0.3333, 0.1183], ["N", 0.6667, 0.6667, 0.1183], ["N", 0.8333, 1.0, 0.1183], ["N", 0.6667, 0.1667, 0.1183], ["N", 0.8333, 0.5, 0.1183], ["N", 0.0, 0.8333, 0.1183], ["N", 1.0, 0.3333, 0.1183], ["Ga", 0.1667, 0.6667, 0.158], ["Ga", 0.3333, 1.0, 0.158], ["Ga", 0.1667, 0.1667, 0.158], ["Ga", 0.3333, 0.5, 0.158], ["Ga", 0.5, 0.8333, 0.158], ["Ga", 0.5, 0.3333, 0.158], ["Ga", 0.6667, 0.6667, 0.158], ["Ga", 0.8333, 1.0, 0.158], ["Ga", 0.6667, 0.1667, 0.158], ["Ga", 0.8333, 0.5, 0.158], ["Ga", 0.0, 0.8333, 0.158], ["Ga", 1.0, 0.3333, 0.158], ["N", 0.0, 0.5, 0.171], ["N", 0.1667, 0.8333, 0.171], ["N", 0.0, 0.0, 0.171], ["N", 0.1667, 0.3333, 0.171], ["N", 0.3333, 0.6667, 0.171], ["N", 0.3333, 0.1667, 0.171], ["N", 0.5, 0.5, 0.171], ["N", 0.6667, 0.8333, 0.171], ["N", 0.5, 0.0, 0.171], ["N", 0.6667, 0.3333, 0.171], ["N", 0.8333, 0.6667, 0.171], ["N", 0.8333, 0.1667, 0.171], ["Ga", 0.0, 0.5, 0.2107], ["Ga", 0.1667, 0.8333, 0.2107], ["Ga", 0.0, 0.0, 0.2107], ["Ga", 0.1667, 0.3333, 0.2107], ["Ga", 0.3333, 0.6667, 0.2107], ["Ga", 0.3333, 0.1667, 0.2107], ["Ga", 0.5, 0.5, 0.2107], ["Ga", 0.6667, 0.8333, 0.2107], ["Ga", 0.5, 0.0, 0.2107], ["Ga", 0.6667, 0.3333, 0.2107], ["Ga", 0.8333, 0.6667, 0.2107], ["Ga", 0.8333, 0.1667, 0.2107], ["N", 0.1667, 0.6667, 0.2237], ["N", 0.3333, 1.0, 0.2237], ["N", 0.1667, 0.1667, 0.2237], ["N", 0.3333, 0.5, 0.2237], ["N", 0.5, 0.8333, 0.2237], ["N", 0.5, 0.3333, 0.2237], ["N", 0.6667, 0.6667, 0.2237], ["N", 0.8333, 1.0, 0.2237], ["N", 0.6667, 0.1667, 0.2237], ["N", 0.8333, 0.5, 0.2237], ["N", 0.0, 0.8333, 0.2237], ["N", 1.0, 0.3333, 0.2237], ["H", 0.3333, 1.0, 0.2444], ["H", 0.1667, 0.1667, 0.2444], ["H", 0.3333, 0.5, 0.2444], ["H", 0.5, 0.8333, 0.2444], ["H", 0.6667, 0.6667, 0.2444], ["H", 0.6667, 0.1667, 0.2444], ["H", 0.8333, 0.5, 0.2444], ["H", 0.0, 0.8333, 0.2444], ["H", 1.0, 0.3333, 0.2444], ["O", 0.3482, 0.3416, 0.6515], ["O", 0.4528, 0.352, 0.7943], ["O", 0.3586, 0.7589, 0.781], ["Nb", 0.5285, 0.769, 0.7619], ["N", 0.186, 0.3689, 0.7976], ["O", 0.36, 0.7121, 0.9639], ["O", 0.648, 0.7549, 0.7334], ["O", 0.6853, 0.3111, 0.965], ["Nb", 0.7686, 0.0005, 0.9323], ["O", 0.7979, 0.2201, 0.6598], ["Nb", 0.3047, 0.9783, 0.9382], ["O", 0.4128, 0.6215, 0.8283], ["Nb", 0.6127, 0.2037, 0.9341], ["O", 0.8431, 0.8726, 0.92], ["Nb", 0.815, 0.575, 0.6725], ["O", 0.0013, 0.4788, 0.962], ["Nb", 0.1705, 0.1744, 0.9364], ["O", 0.9527, 0.3392, 0.9032], ["O", 0.1451, 0.9945, 0.9224], ["Nb", 0.1532, 0.6285, 0.6312], ["O", 0.374, 0.2147, 0.6064], ["N", 0.7579, 0.4126, 0.6934], ["O", 0.4336, 0.0878, 0.9134], ["O", 0.6546, 0.3107, 0.6073], ["O", 0.7934, 0.1477, 0.607], ["O", 0.84, 0.6984, 0.9658], ["Nb", 0.6893, 0.696, 0.626], ["O", 0.6504, 0.8196, 0.7907], ["O", 0.4595, 0.4677, 0.8807], ["O", 0.777, 0.9955, 0.8843], ["O", 0.2189, 0.818, 0.6985], ["O", 0.7072, 0.1757, 0.7225], ["Nb", 0.8691, 0.9319, 0.8614], ["Nb", 0.2926, 0.5904, 0.7996], ["Nb", 0.6428, 0.1416, 0.626], ["O", 0.82, 0.5124, 0.8683], ["O", 0.1677, 0.3857, 0.8521], ["O", 0.3507, 0.2739, 0.9224], ["Nb", 0.2513, 0.1097, 0.7408], ["O", 0.1598, 0.3218, 0.6056], ["O", 0.344, 0.2995, 0.7351], ["O", 0.7836, 0.8438, 0.6512], ["O", 0.5562, 0.2284, 0.653], ["O", 0.0156, 0.002, 0.9642], ["Nb", 0.0802, 0.8478, 0.6887], ["Nb", 0.8359, 0.6533, 0.8858], ["O", 0.8373, 0.1697, 0.959], ["Nb", 0.723, 0.0209, 0.8048], ["O", 0.1117, 0.9904, 0.7155], ["Nb", 0.0309, 0.8509, 0.6257], ["O", 0.31, 0.78, 0.6541], ["N", 0.65, 0.534, 0.6518], ["Nb", 0.1723, 0.3257, 0.6423], ["Nb", 0.717, 0.7999, 0.698], ["O", 0.2901, 0.1277, 0.9638], ["N", 0.6116, 0.0055, 0.7711], ["Nb", 0.6787, 0.2251, 0.6863], ["O", 0.5872, 0.9897, 0.6552], ["Nb", 0.3931, 0.7144, 0.9262], ["Nb", 0.4408, 0.867, 0.6807], ["O", 0.6889, 0.6014, 0.9119], ["O", 0.5358, 0.7596, 0.6821], ["O", 0.8804, 0.2036, 0.7988], ["Nb", 0.5408, 0.0357, 0.7394], ["Nb", 0.4939, 0.6229, 0.8637], ["N", 0.8613, 0.7316, 0.6965], ["O", 0.2767, 0.8126, 0.9217], ["O", 0.1561, 0.8169, 0.6064], ["O", 0.0994, 0.5346, 0.8135], ["O", 0.5686, 0.8742, 0.9235], ["O", 0.9786, 0.137, 0.9239], ["O", 0.29, 0.6563, 0.6062], ["O", 0.6169, 0.346, 0.9154], ["O", 0.7151, 0.8948, 0.9639], ["Mg", 0.722, 0.1279, 0.8704], ["O", 0.6956, 0.7267, 0.8649], ["O", 0.8053, 0.9836, 0.6975], ["O", 0.047, 0.1015, 0.8688], ["O", 0.1788, 0.5467, 0.9251], ["O", 0.1842, 0.1317, 0.7721], ["O", 0.1533, 0.3054, 0.9629], ["O", 0.4703, 0.8506, 0.7264], ["O", 0.1792, 0.3323, 0.9103], ["O", 0.1344, 0.8202, 0.963], ["O", 0.708, 0.1371, 0.913], ["O", 0.1212, 0.9617, 0.6576], ["O", 0.9079, 0.2514, 0.8529], ["O", 0.8445, 0.9644, 0.8259], ["Nb", 0.0336, 0.3461, 0.8201], ["Nb", 0.5175, 0.4571, 0.925], ["N", 0.0045, 0.6832, 0.6547], ["O", 0.5322, 0.467, 0.9627], ["O", 0.0306, 0.1708, 0.6555], ["O", 0.9567, 0.8233, 0.8661], ["O", 0.6114, 0.7777, 0.6037], ["Nb", 0.3308, 0.36, 0.7745], ["Mg", 0.0961, 0.6564, 0.9386], ["Mg", 0.8287, 0.0499, 0.6588], ["O", 0.3921, 0.0683, 0.7496], ["O", 0.9717, 0.7014, 0.9165], ["O", 0.0081, 0.5205, 0.607], ["O", 0.4748, 0.0334, 0.9617], ["N", 0.4084, 0.5669, 0.7694], ["N", 0.8457, 0.7123, 0.6073], ["Nb", 0.0567, 0.2691, 0.8792], ["O", 0.5378, 0.5006, 0.6056], ["O", 0.4137, 0.6984, 0.8842], ["O", 0.4825, 0.05, 0.6958], ["O", 0.036, 0.9949, 0.6053], ["Nb", 0.0429, 0.3656, 0.936], ["Nb", 0.499, 0.3438, 0.6315], ["Nb", 0.9538, 0.8322, 0.9419], ["O", 0.4997, 0.014, 0.605], ["O", 0.6371, 0.038, 0.8339], ["O", 0.1519, 0.482, 0.6522], ["O", 0.4329, 0.5708, 0.9282]]}, "definitions": "The barrier for holes is the channel's valence edge less the insulator's, and that for electrons is the insulator's conduction edge less the channel's. By our own rule, the glass's valence edge passes over one filled level for every 20 anions, which in oxides usually puts it 0.2 to 0.7 eV under the highest, and with nitrogen can put it further. Its conduction edge passes over up to as many empty levels that are spread over fewer than ten atoms.", "run_times": ["r²SCAN and HSE06 on the channel's crystal (4 atoms): 11 s on 16 vCPUs (Intel Xeon).", "melt, quench and vibrations of the glass with PET-MAD, 6 runs (97 atoms): 2,249 to 3,621 s each on 4 vCPUs (AMD EPYC).", "r²SCAN relaxation of the glass in the DFT code, 6 runs (97 atoms): 188 to 632 s each on 16 vCPUs (Intel Xeon).", "levels of the glass in the DFT code, once with HSE06 and twice with dielectric-dependent PBE0, 6 runs (97 atoms): 363 to 1,350 s each on 16 vCPUs (Intel Xeon).", "melt and quench of the insulator on the channel with PET-MAD, 10 runs (284 atoms): 697 to 2,693 s each on 16 vCPUs (AMD EPYC, Intel Xeon).", "r²SCAN relaxation of the stack in the DFT code, 10 runs (374 atoms): 374 to 1,761 s each on 16 vCPUs (Intel Xeon)."]}